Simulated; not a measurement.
{"formula": "Al2Si2O7", "space_group": "C2/m", "property": "refractive index and optical absorption", "method": {"name": "r²SCAN by independent particles, moved to HSE06's gap, without excitons, local fields, phonons or spin–orbit coupling", "program": "dft", "known_error": "In our tests on 54 crystals with direct gaps over 1.2 eV, it missed the refractive index measured below the gap by 3% on average, while Abbe numbers were about a quarter too high, and absorption near the edge was often only half the measured."}, "notes": ["The onsets share the error of HSE06's gap. In our tests on 19 crystals other than halides to which it gave over 6 eV, HSE06 missed the measured gap, mostly an edge of absorption, by 0.65 eV on average, and was usually too narrow.", "The remaining notes are on the crystal's structure and ground state.", "The gap in r²SCAN is typically 20 to 30% too narrow, by our tests."], "structure": {"cell": {"a": 6.014, "b": 7.963, "c": 4.63, "beta": 104.07}, "sites": [["Al", "4g", 0, 0.3137, 0], ["Si", "4i", 0.233, 0, 0.4004], ["O", "2c", 0, 0, 0.5], ["O", "4i", 0.413, 0, 0.7333], ["O", "8j", 0.2307, 0.1702, 0.2038]], "relaxed_in": "r²SCAN", "starting_structure": "a calculated one from the Open Quantum Materials Database"}, "values": {"refractive_index_at_long_wavelengths": 1.66, "electronic_permittivity": 2.77, "refractive_index_at_589_nm": 1.67, "refractive_index_at_589_nm_by_polarisation": {"at 30° from c": 1.66, "along b": 1.66, "at 16° from a": 1.7}, "birefringence_at_long_wavelengths": 0.037, "birefringence_at_589_nm": 0.038, "abbe_number": 87, "onset_of_direct_absorption_at_1_per_μm_eV": 7.37, "onset_above_band_gap_eV": 0.07, "onset_of_direct_absorption_at_10_per_μm_eV": 8.66, "direct_absorption_at_589_nm_per_μm": 0, "efficiency_of_an_ideal_solar_cell_0.5_μm_thick_by_direct_absorption_percent": 0.0}, "measured": ["Measured on Al2Si2O7 (high-pressure phase): refractive index 1.757 (at 589 nm, mean index, synthesised above about 100 kbar, possible OH content)."], "ground_state": {"method": "r²SCAN", "program": "dft", "energy_above_hull_meV_per_atom": 81, "magnetic_order": "none"}, "notes_on_the_results": {"notes": ["Every transition is moved up by 1.08 eV, which makes the least direct gap 7.30 eV, as in HSE06. That is also its band gap.", "The transition across r²SCAN's least direct gap, at Γ, is allowed: its Kane energy 2|p|²/m is 2.48 eV, as a mean over polarisations.", "Some polarisation reaches 1 per μm at 7.31 eV, and at 8.21 eV all of them do, a spread of 0.90 eV. The first polarisation lies at 23° from a and the last along b, 90° apart.", "Up to 14 eV, the mean ε₂, smoothed, has a peak of 3.7 at 12.7 eV.", "The remaining notes are on the crystal's structure and ground state.", "Another structure of this formula, one from the Materials Project in space group C2/c, lies 73 meV per atom below the crystal."]}, "run_times": {"this_property": ["HSE06 single point with band energies (11 atoms, 48 k-points, bands at 4 k-points): 10 s on 16 vCPUs (AMD EPYC).", "r²SCAN single point with independent-particle optics, 2 runs (11 atoms, 160 k-points): 7 s (1 k-point for the optics, 20 empty bands) and 90 s (29 empty bands) on 4 vCPUs (AMD EPYC).", "Together these used 9.1 vCPU-minutes."]}}